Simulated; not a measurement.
{"formula": "Au3Sn2Bi3", "space_group": "Cmcm", "property": "plasma frequency and Fermi velocity", "method": {"name": "r²SCAN+rVV10", "program": "The DFT code and BoltzTraP2 26.3.1", "known_error": "In our tests on 28 metals, its plasma frequencies missed the measured ones by 13% in the median and were mostly too high, most of all in the magnets Fe and FeSn, at 1.7 and 2.6 times the measured."}, "notes": ["BoltzTraP2 interpolated the bands from 4576 irreducible k-points. The sums over the Fermi surface are at 300 K, without spin–orbit coupling. The plasma frequency is Drude's, unscreened. All electrons are taken to have one mean free path λ, which isn't calculated. Correlations that make electrons heavier are left out."], "values": {"plasma_frequency_eV": 4.7, "rms_fermi_velocity_1e5_m_per_s": 7.38, "resistivity_times_mean_free_path_1e-16_ohm_m2": 17.6, "lowest_plasma_frequency_eV": 3.51, "highest_plasma_frequency_eV": 5.49, "resistivity_times_mean_free_path_along_best_axis_1e-16_ohm_m2": 13.6, "resistivity_times_mean_free_path_along_worst_axis_1e-16_ohm_m2": 27.5}, "structure": {"cell": {"a": 4.159, "b": 12.797, "c": 15.029}, "sites": [["Au", "4c", 0, 0.1624, 0.25], ["Au", "8f", 0, 0.1031, 0.5372], ["Sn", "8f", 0, 0.2672, 0.0913], ["Bi", "4c", 0, 0.9228, 0.25], ["Bi", "8f", 0, 0.45, 0.6178]], "relaxed_in": "r²SCAN+rVV10", "starting_structure": "a calculated one from the Alexandria database"}, "ground_state": {"method": "r²SCAN+rVV10", "program": "dft", "energy_above_hull_meV_per_atom": 85, "magnetic_order": "none"}, "notes_on_the_results": {"notes": ["The plasma frequency is 5.49 eV along a, 4.88 along c and 3.51 along b, with a root mean square of 4.70. On their own k-mesh, these sums have 0.39 states per eV and atom at the Fermi level.", "The resistivity times λ is 13.6 × 10⁻¹⁶ Ω m² along a, 16.4 along c and 27.5 along b, with a harmonic mean of 17.6."]}, "run_times": {"this_property": ["r²SCAN+rVV10 single point with band energies, 17 runs (16 atoms, 180 k-points): from 25 s (bands at 50 k-points) to 2.1 min (bands at 320 k-points) on 16 vCPUs, summing to 21 min.", "BoltzTraP2, band interpolation and Boltzmann transport, 5 runs (16 atoms): from 3 s (10 bands, 50 irreducible k-points) to 15 s (10 bands, 1,656 irreducible k-points) on 4 vCPUs (AMD EPYC), summing to 34 s.", "BoltzTraP2, band interpolation and Boltzmann transport (16 atoms, 10 bands, 4,576 irreducible k-points): 67 s on 32 vCPUs (Intel Xeon).", "Together these used 6.3 vCPU-hours."]}}